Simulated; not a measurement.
{"formula": "KInSn2Br6", "space_group": "C2/c", "property": "electric field gradients and quadrupole couplings", "method": {"name": "r²SCAN+rVV10", "program": "dft", "known_error": "In our tests on 74 crystals, 83 quadrupole couplings of various elements lay typically 10% from the measured ones, and within 25% four times in five, though small ones can be far off."}, "notes": ["The gradients are for atoms at rest. Vzz is the tensor's principal value of largest size. A coupling is the size of eQVzz/h, for the isotope's tabulated quadrupole moment Q (Stone, IAEA, INDC(NDS)-0833, 2021). A site's number counts its element's sites in the structure's order.", "Spin–orbit coupling is left out, which can move the gradients at and beside In and Sn. In our tests it moved some heavy elements' by next to nothing, and Bi's in Bi₂Se₃ by over half.", "The remaining notes are on the crystal's structure and ground state.", "The gap of a halide in r²SCAN+rVV10 is typically 25 to 35% too narrow, by our tests."], "caution": "The crystal's structure or ground state is in some doubt; see the notes after the results.", "values": {"sites": {"K": {"Vzz_1e21_V_per_m2": 1.35, "asymmetry": 0.21, "isotope": "39K", "quadrupole_coupling_size_MHz": 1.96, "highest_NQR_line_MHz": 0.989}, "In": {"Vzz_1e21_V_per_m2": -2.57, "asymmetry": 0.67, "isotope": "115In", "quadrupole_coupling_size_MHz": 47.9, "highest_NQR_line_MHz": 7.69}, "Sn": {"Vzz_1e21_V_per_m2": -8.47, "asymmetry": 0.68}, "Br1": {"Vzz_1e21_V_per_m2": -14.1, "asymmetry": 0.64, "Vzz_axis": "at 89° to its shortest bond (to Sn)", "isotope": "79Br", "quadrupole_coupling_size_MHz": 105, "highest_NQR_line_MHz": 56.1}, "Br2": {"Vzz_1e21_V_per_m2": 19.2, "asymmetry": 0.51, "Vzz_axis": "towards a neighbouring Sn", "isotope": "79Br", "quadrupole_coupling_size_MHz": 143, "highest_NQR_line_MHz": 74.7}, "Br3": {"Vzz_1e21_V_per_m2": 17.0, "asymmetry": 0.49, "Vzz_axis": "towards a neighbouring Sn", "isotope": "79Br", "quadrupole_coupling_size_MHz": 127, "highest_NQR_line_MHz": 65.8}}}, "structure": {"cell": {"a": 16.831, "b": 10.92, "c": 7.968, "beta": 115.77}, "sites": [["K", "4e", 0, 0.1397, 0.25], ["In", "4e", 0, 0.6815, 0.25], ["Sn", "8f", 0.2403, 0.4472, 0.6045], ["Br", "8f", 0.1073, 0.4459, 0.1941], ["Br", "8f", 0.1704, 0.2257, 0.6215], ["Br", "8f", 0.1182, 0.1022, 0.0276]], "relaxed_in": "r²SCAN+rVV10", "starting_structure": "a calculated one from the Alexandria database"}, "ground_state": {"method": "r²SCAN+rVV10", "program": "dft", "energy_above_hull_meV_per_atom": 53, "magnetic_order": "none"}, "notes_on_the_results": {"notes": ["By Löwdin's projections, Br1's p orbital along the axis of Vzz holds 1.87 electrons, and the two across it 1.74 each on average; Br2's p orbital along the axis of Vzz holds 1.66 electrons, and the two across it 1.87 each on average; Br3's p orbital along the axis of Vzz holds 1.70 electrons, and the two across it 1.89 each on average. These counts move charge from anions to cations, so they compare only between sites with like neighbours, and to about 0.03 electron. In our tests such counts followed large changes of a gradient, but not always those of about 10%.", "The remaining notes are on the crystal's structure and ground state.", "The crystal's relaxation moved far from the starting structure."]}, "run_times": {"this_property": ["r²SCAN+rVV10 single point with electric field gradients (20 atoms, 72 k-points): 13 s on 16 vCPUs (Intel Xeon).", "r²SCAN+rVV10 single point (20 atoms, 72 k-points): 18 s on 16 vCPUs (Intel Xeon).", "Together these used 8.3 vCPU-minutes."]}}